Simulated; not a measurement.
{"formula": "NaLiHSiB3O8", "space_group": "P2_1/c", "property": "relaxed structure and ground state", "method": {"name": "r²SCAN", "program": "VASP 6.6.1", "in_general": "The crystal is relaxed with density functional theory in VASP, a plane-wave PAW code, using r²SCAN, a meta-GGA functional, with spin. DFT starts from a learned potential's guess (PET-MAD or PET-OMat) where that lies near the starting structure, and from the starting structure too where the guess goes far. A few collinear magnetic orders are tried wherever a moment survives, and the relaxation keeps the starting symmetry unless such an order lowers it. All this is at 0 K, for perfectly ordered crystals, without zero-point energy, spin–orbit coupling, a Hubbard U or long-range dispersion forces. VASP gives the energies, forces and stresses, and our own optimiser moves the atoms and the cell, with the stress corrected for the finite cutoff."}, "structure": {"cell": {"a": 6.74, "b": 13.81, "c": 7.669, "beta": 124.19}, "sites": [["Na", "4e", 0.0274, 0.008, 0.2445], ["Li", "4e", 0.4585, 0.1986, 0.1289], ["H", "4e", 0.3093, 0.6147, 0.0523], ["Si", "4e", 0.0432, 0.7476, 0.7076], ["B", "4e", 0.2329, 0.1514, 0.6848], ["B", "4e", 0.3182, 0.6501, 0.5826], ["B", "4e", 0.4638, 0.0054, 0.7144], ["O", "4e", 0.0283, 0.1535, 0.7083], ["O", "4e", 0.1239, 0.658, 0.3594], ["O", "4e", 0.1868, 0.2222, 0.5222], ["O", "4e", 0.2478, 0.0513, 0.6186], ["O", "4e", 0.2748, 0.7159, 0.7085], ["O", "4e", 0.3184, 0.5464, 0.6452], ["O", "4e", 0.4535, 0.1731, 0.883], ["O", "4e", 0.467, 0.5913, 0.1648]], "relaxed_in": "r²SCAN", "starting_structure": "a measured one from the Crystallography Open Database", "before_relaxation": {"space_group": "P2_1/c", "cell": {"a": 6.762, "b": 13.802, "c": 7.688, "beta": 124.09}, "sites": [["Na", "4e", 0.0267, 0.0094, 0.2456], ["Li", "4e", 0.462, 0.1995, 0.1383], ["H", "4e", 0.301, 0.6007, 0.064], ["Si", "4e", 0.0378, 0.7461, 0.7048], ["B", "4e", 0.2096, 0.1602, 0.6623], ["B", "4e", 0.308, 0.6507, 0.584], ["B", "4e", 0.471, 0.0022, 0.714], ["O", "4e", 0.0267, 0.1517, 0.7127], ["O", "4e", 0.115, 0.6584, 0.3491], ["O", "4e", 0.1843, 0.2241, 0.5105], ["O", "4e", 0.2543, 0.0506, 0.6239], ["O", "4e", 0.2673, 0.7182, 0.7102], ["O", "4e", 0.3154, 0.544, 0.648], ["O", "4e", 0.4511, 0.1725, 0.8802], ["O", "4e", 0.4701, 0.5949, 0.1638]]}}, "values": {"volume_Å3_per_atom": 9.84, "density_g_per_cm3": 2.47, "formation_energy_eV_per_atom": -2.508, "cohesive_energy_eV_per_atom": 5.88, "band_gap_eV": 6.02, "least_direct_gap_eV": 6.02, "magnetic_order": "none"}, "measured": ["Measured at 298 K: a = 6.762 Å, b = 13.802 Å, c = 7.688 Å and β = 124.09° (Whitfield et al., Acta Crystallographica B, 2007; COD 2102838). The relaxed volume is 0.6% smaller. In the measured cell, the relaxed fractional coordinates put every atom within 0.24 Å of its measured place."], "notes_on_the_results": {"notes": ["Relaxed NaLiHSiB₃O₈: space group P2_1/c, 60 atoms in the primitive cell, 9.84 Å³ per atom, 2.47 g/cm³", "Neighbours: Na has 6 O at 2.25 to 2.72 Å [2 more O at 3.21 to 3.28 Å]. Li has 4 O at 1.88 to 2.01 Å [LiO₄, with angles of 102 to 121°; 1 more O at 2.65 Å]. H has 1 O at 0.97 Å, and faces 1 O at 2.09 Å (O–H···O 174°). Si has 4 O (3 at 1.62 and 1 at 1.64 Å) [SiO₄ tetrahedron, angles 106 to 114°]. B1 and B2 have 4 O at 1.44 to 1.51 Å. B3 has 3 O (2 at 1.36 and 1 at 1.39 Å). O1 and O2 have 1 B at 1.46 to 1.49 Å, 1 Si at 1.62 to 1.64 Å (B–O–Si 124 to 128°) and 1 Na at 2.25 to 2.32 Å. O3 and O5 have 1 B at 1.47 Å, 1 Si at 1.62 Å (B–O–Si 135°) and 1 Li at 1.88 to 1.91 Å. O4 and O6 have 2 B at 1.36 to 1.51 Å (117 to 120° apart) and 2 Na at 2.45 to 2.72 Å. O7 has 2 B at 1.44 Å (121° apart) and 1 Li at 1.90 Å. O8 has 1 H at 0.97 Å, 1 B at 1.39 Å and 1 Li at 2.01 Å. The shortest Li–Si distance is 2.94 Å, Na–B 3.00 Å, Na–Si 3.46 Å, Na–Na 3.56 Å and Si–Si 3.83 Å.", "DFT ends in this structure both from the starting structure and from a learned potential's guess.", "Formation energy: −2.508 eV per atom, from bcc Na (space group Im-3m), bcc Li (space group Im-3m), H₂ molecules, Si (space group Fd-3m), α-rhombohedral B (space group R-3m) and O₂ molecules.", "Magnetism: no moments survive from a start with parallel spins.", "Band gap (r²SCAN): 6.02 eV, direct, at Γ."]}, "run_times": {"this_calculation": ["The learned potential PET-MAD, first guess at the structure, which DFT may not use (60 atoms): 22 s on 4 vCPUs (AMD EPYC).", "VASP, r²SCAN single point, 3 runs (60 atoms): from 6.5 min (8 k-points, spin-polarised, light settings) to 16 min (40 k-points) on 16 vCPUs (AMD EPYC), summing to 31 min.", "The learned potential PET-OMat, finite-difference Hessian to precondition DFT's relaxation, 2 runs (60 atoms): 24 to 26 s each on 4 vCPUs (AMD EPYC).", "VASP, r²SCAN relaxation, 2 runs (60 atoms): 9.5 min (8 k-points, 3 steps) and 67 min (6 k-points, 12 steps) on 16 vCPUs (Intel Xeon).", "VASP, r²SCAN single point with band energies (60 atoms, 18 k-points, bands at 79 k-points): 47 min on 16 vCPUs (AMD EPYC).", "Together these used 41 vCPU-hours."]}}